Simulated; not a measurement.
{"formula": "Cu3Au2Zn4", "space_group": "C2/m", "property": "relaxed structure and formation energy", "method": {"name": "r²SCAN", "program": "our DFT code", "known_error": "On alloys and other crystals with few anions or none in our tests, it missed measured formation enthalpies by 0.05 eV per atom and volumes by 1.5% on average. Its competing phases and elements may have used any of our builds. Put on one zero, their energies agreed within 0.13 meV per atom in nine of ten, but about one magnetic run in fifty ended in another state."}, "notes": ["A learned potential took the relaxation's first steps, and DFT finished it. No distortion of lower symmetry was looked for, except any that an order of spins or orbitals brings, so the crystal may be unstable against one.", "The values with spin–orbit coupling rest on a further run, with no atom moved. All the others leave it out. In our tests on six compounds, our DFT code and VASP differed by 0.01 eV per atom on average in the coupling's effect on the formation energy.", "The hull is built from a list of measured and predicted phases of these elements, in the same method. Most of those were relaxed by a learned potential and then loosely by DFT, which in a few left the potential's cell as it was.", "In our tests the cohesive energies of 22 transition metals missed by 0.4 eV per atom on average, and a compound carries its elements' errors in proportion.", "The states at the Fermi level are averaged over about 0.1 eV.", "A label such as Cu1 counts that element's sites, in the structure's order.", "The formation energy is relative to fcc Cu, fcc Au and hcp Zn.", "Our list of phases has no other structure of this formula, so none was compared."], "structure": {"cell": {"a": 8.377, "b": 3.814, "c": 8.126, "beta": 106.97}, "sites": [["Cu", "2a", 0, 0, 0], ["Cu", "4i", 0.3393, 0, 0.4461], ["Au", "4i", 0.3297, 0, 0.7776], ["Zn", "4i", 0.0093, 0, 0.3446], ["Zn", "4i", 0.3369, 0, 0.1128]], "relaxed_in": "r²SCAN", "before_relaxation": {"source": "a calculated one from the Alexandria database", "space_group": "C2/m", "cell": {"a": 8.537, "b": 3.818, "c": 8.305, "beta": 106.23}, "sites": [["Cu", "2a", 0, 0, 0], ["Cu", "4i", 0.339, 0, 0.4474], ["Au", "4i", 0.3291, 0, 0.7777], ["Zn", "4i", 0.0084, 0, 0.3448], ["Zn", "4i", 0.339, 0, 0.1124]]}}, "values": {"formation_energy_eV_per_atom": -0.147, "energy_above_hull_meV_per_atom": 11, "cohesive_energy_eV_per_atom": 2.86, "band_gap_eV": 0.0, "states_at_fermi_level_per_eV_per_atom": 0.27, "unenhanced_sommerfeld_coefficient_mJ_per_K2_per_mol_of_atoms": 0.64, "density_g_per_cm3": 11.31, "volume_Å3_per_atom": 13.8, "magnetic_order": "none", "formation_energy_with_spin_orbit_eV_per_atom": -0.158, "band_gap_with_spin_orbit_eV": 0.0, "states_at_fermi_level_with_spin_orbit_per_eV_per_atom": 0.27, "dimensions_of_bonding": 3, "is_polar": false, "nearest_neighbours_Å": {"Cu–Cu": 2.58, "Zn–Zn": 2.58, "Cu–Zn": 2.62, "Au–Zn": 2.67}, "neighbours": {"Cu1": "8 Zn (4 at 2.66, 2 at 2.70 and 2 at 2.78 Å) and 4 Au at 2.73 Å [cuboctahedron]", "Cu2": "3 Cu (1 at 2.58 and 2 at 2.72 Å), 6 Zn at 2.62 to 2.70 Å and 3 Au (1 at 2.72 and 2 at 2.73 Å) [cuboctahedron]", "Au": "7 Zn at 2.67 to 2.72 Å and 5 Cu (1 at 2.72 and 4 at 2.73 Å) [cuboctahedron]", "Zn1": "3 Zn (1 at 2.58 and 2 at 2.77 Å), 6 Cu at 2.62 to 2.78 Å and 3 Au (2 at 2.69 and 1 at 2.72 Å) [cuboctahedron]", "Zn2": "4 Cu (2 at 2.66 and 2 at 2.70 Å), 4 Au (3 at 2.67 and 1 at 2.71 Å) and 4 Zn (2 at 2.75 and 2 at 2.77 Å) [cuboctahedron]"}, "shortest_distances_of_other_pairs_Å": {"Au–Au": 3.81}, "lowest_mixture_of_other_formulas": [{"formula": "CuAuZn2", "space_group": "I-4m2", "share_of_atoms": 0.667, "formation_energy_eV_per_atom": -0.172, "structure_is_from": "Alexandria"}, {"formula": "Cu3Zn", "space_group": "I4/mmm", "share_of_atoms": 0.222, "formation_energy_eV_per_atom": -0.076, "structure_is_by_analogy": true}, {"formula": "AuZn", "space_group": "P2_13", "share_of_atoms": 0.111, "formation_energy_eV_per_atom": -0.232, "structure_is_by_analogy": true}], "energy_above_that_mixture_meV_per_atom": 11}, "notes_on_the_results": {"notes": ["The CuAuZn₂ in the mixture lies 15 meV per atom below a measured form, which is in space group Fm-3m (COD 1510118).", "The AuZn in the mixture lies 10 meV per atom below a measured form, which is in space group Pm-3m (COD 1510322).", "The relaxed crystal is itself among the listed phases, one from Alexandria.", "No lower state came from starting with parallel spins."]}, "run_times": {"relaxation_and_ground_state": ["The learned potential PET-MAD, first guess at the structure, which DFT may not use (9 atoms): 15 s on 4 vCPUs (AMD EPYC).", "Our DFT code, r²SCAN single point, 2 runs (9 atoms): 12 s (72 k-points, spin-polarised) and 12 s (288 k-points, light settings) on 4 vCPUs (AMD EPYC).", "Our DFT code, r²SCAN single point, 3 runs (9 atoms): from 9 s (288 k-points, spin-polarised, light settings) to 14 s (768 k-points) on 16 vCPUs (AMD EPYC), summing to 34 s.", "Our DFT code, r²SCAN relaxation, 2 runs (9 atoms, 5 steps): 16 s (300 k-points) and 24 s (768 k-points) on 16 vCPUs (AMD EPYC).", "Our DFT code, r²SCAN single point with band energies (9 atoms, 384 k-points, bands at 546 k-points): 16 s on 16 vCPUs (AMD EPYC).", "Our DFT code, r²SCAN single point with density of states (9 atoms, 192 k-points, 1,536-point k-mesh for the density of states): 12 s on 16 vCPUs (AMD EPYC).", "Our DFT code, r²SCAN+SOC single point with density of states (9 atoms, 192 k-points, 1,536-point k-mesh for the density of states): 48 s on 16 vCPUs (AMD EPYC).", "Together these used 43 vCPU-minutes."]}}